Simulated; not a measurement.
{"formula": "PbTi2O6", "space_group": "C2/m", "property": "vacancy", "of": {"defect": "Pb vacancy", "charge": 0}, "method": {"name": "r²SCAN supercell, relaxed in a fixed cell", "program": "dft", "known_error": "In 25 pure metals the vacancy's energy was 0.3 eV from the measured one on average and up to 1.1 eV off, and five vacancies other than O's in compounds with a gap were 0.2 to 1.1 eV too low; no alloy or metallic compound was checked, and of magnetic compounds only two oxides, whose O vacancies were 0.3 and 0.9 eV too high."}, "notes": ["Those differ slightly, which adds to the error of any difference between the runs, and can by itself fail a check.", "It is in a supercell of 108 atoms that repeats every 11.0 Å.", "In the compound the chemical potential of Pb is at most its element's, and wherever it is lower, the vacancy costs less by as much.", "Only the neutral defect was calculated, though in a crystal with a gap a charged one may cost less.", "The values leave out spin–orbit coupling.", "The remaining notes are on the crystal's structure and ground state.", "The gap in r²SCAN is typically 20 to 30% too narrow, by our tests."], "values": {"formation_energy_with_its_atom_put_in_its_element_eV": 6.19, "the_same_with_no_atom_moved_eV": 10.8, "element_as": "fcc Pb (space group Fm-3m)", "change_of_net_moment_muB": 2.0}, "structure": {"cell": {"a": 9.827, "b": 3.657, "c": 6.711, "beta": 115.84}, "sites": [["Pb", "2a", 0, 0, 0], ["Ti", "4i", 0.177, 0, 0.6155], ["O", "4i", 0.0156, 0, 0.6932], ["O", "4i", 0.2899, 0, 0.4145], ["O", "4i", 0.3484, 0, 0.8946]], "relaxed_in": "r²SCAN", "starting_structure": "a calculated one, made by putting other elements into a structure from the Materials Project or the Crystallography Open Database and relaxing it with the learned potential PET-OMat"}, "ground_state": {"method": "r²SCAN", "program": "dft", "energy_above_hull_meV_per_atom": 17, "magnetic_order": "none"}, "notes_on_the_results": {"notes": ["Relaxing moves the nearest atoms: 6 O by between 1.28 Å inwards and 0.32 Å outwards. The distances that shorten by 0.4 Å or more, to under 3.6 Å, are 1 O–O from 3.09 to 1.21 Å, 1 O–Ti from 3.86 to 3.20 Å, 1 O–O from 3.66 to 2.82 Å, 1 O–O from 3.66 to 3.26 Å, 2 O–O from 4.57 to 3.33 Å and 1 O–O from 4.45 to 3.52 Å.", "The crystal's gap in r²SCAN is 1.40 eV, and the vacancy leaves no level deep in it, and no free electrons or holes.", "A learned potential (PET-OMat) gave DFT its first guess. It also pushed the atoms around this vacancy to look for other minima, and the lowest that it reached in that way led DFT to a higher form. Four further starting structures for DFT had a new bond between two of the vacancy's anions. Those gave no clearly lower form. Each guess in which two O had paired was also relaxed with spin on them from its first step. That gave the lowest form. Such a search can miss a still lower form. Also relaxed: the same site from a starting structure with bonded anions, 0.27 eV higher (its largest move is O's 0.91 Å and its shortest new contact is O–O at 1.21 Å); the same site from a starting structure with bonded anions, 0.46 eV higher (its largest move is O's 2.11 Å, its shortest new contact is O–O at 1.35 Å and its highest filled level lies about 0.7 eV above the valence band); the same site from a pushed guess, 0.50 eV higher (its largest move is O's 1.84 Å, its shortest new contact is O–O at 1.34 Å and its highest filled level lies about 0.7 eV above the valence band); the same site from a starting structure with bonded anions, 0.78 eV higher; the same site from the undistorted crystal, 2.66 eV higher. Part of that comparison is only on the relaxation's coarser k-points."]}, "run_times": {"this_property": ["The learned potential PET-OMat, relaxations of a supercell with a vacancy (107 atoms, 1 defect position): 62 s on 16 vCPUs (Intel Xeon).", "r²SCAN relaxation in a fixed cell, 10 runs (107 atoms, 6 k-points): from 32 s (7 steps) to 3.5 min (24 steps) on 16 vCPUs (AMD EPYC), summing to 17 min.", "r²SCAN single point, 18 runs (107 atoms): from 19 s (6 k-points) to 3.8 min (6 k-points, spin-polarised) on 16 vCPUs (AMD EPYC), summing to 26 min.", "r²SCAN single point, 6 runs: from 9 s (9 atoms, 72 k-points) to 13 min (107 atoms, 6 k-points, spin-polarised) on 4 vCPUs (Intel Xeon), summing to 30 min.", "r²SCAN single point (107 atoms, 15 k-points, spin-polarised): 8.2 min on 16 vCPUs (Intel Xeon).", "r²SCAN single point, 2 runs (107 atoms, 6 k-points, spin-polarised): 2.6 to 3.4 min each on 16 vCPUs.", "r²SCAN relaxation in a fixed cell, 3 runs (6 k-points): from 3.0 min to 9.5 min (both of those: 107 atoms, spin-polarised, 9 steps) on 16 vCPUs (Intel Xeon), summing to 16 min.", "Together these used 22 vCPU-hours.", "Its runs, timed or not, include those on the perfect crystal, but not any shared ones behind its element's energy."]}}